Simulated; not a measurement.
{"formula": "HoCuS2", "space_group": "Pnma", "property": "Bader charges", "method": {"name": "r²SCAN, with Bader's analysis of the density", "program": "our DFT code", "known_error": "In our tests on ten compounds of lanthanides with 4f in the core, our DFT code's charge on the lanthanide was 0.03 to 0.08 e higher than VASP's, and no other element's differed by more."}, "notes": ["A Bader charge is not an oxidation state: in a salt it's usually smaller, and in an alloy it also counts how the atoms share the space.", "Our own script averages the atoms' charges, and gives any maximum of the density on a bond between two like atoms of a non-metal or metalloid to those atoms.", "The remaining notes are on the crystal's structure and ground state.", "Ho is calculated as trivalent, with its 4f electrons held in the core, so their moment and levels are left out. Its PAW file is pslibrary's, regenerated with an added f projector that was set by agreement with VASP.", "r²SCAN puts Cu's and Ag's filled d levels too high, so such a compound's gap is typically 0.6 to 1.1 eV too narrow, and can close."], "values": {"mean_charges_e": {"Ho": 1.95, "Cu": 0.49, "S": -1.22}, "mean_basin_volumes_Å3": {"Ho": 15.1, "Cu": 13.3, "S": 26.6}}, "structure": {"cell": {"a": 13.345, "b": 3.925, "c": 6.225}, "sites": [["Ho", "4c", 0.1342, 0.25, 0.0009], ["Cu", "4c", 0.4562, 0.25, 0.1225], ["S", "4c", 0.2965, 0.25, 0.258], ["S", "4c", 0.4606, 0.25, 0.7452]], "relaxed_in": "r²SCAN", "starting_structure": "a measured one from the Crystallography Open Database"}, "ground_state": {"method": "r²SCAN", "program": "our DFT code", "energy_above_hull_meV_per_atom": 0, "magnetic_order_without_4f_moments": "none"}, "run_times": {"this_property": ["Our DFT code, r²SCAN single point with Bader charges (16 atoms, 112 k-points): 34 s on 4 vCPUs (AMD EPYC)."]}}